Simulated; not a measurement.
{"material": "amorphous Hf₆₇Ti₁₈Al₁₅ oxide", "family": "amorphous high-κ oxides", "design": {"base": "Hf", "second": "Al", "second_percent": 15, "third": "Ti", "third_percent": 18, "fourth": null, "fourth_percent": 0, "nitrogen": 0}, "nominal_atomic_percent": {"Al": 5.13, "Hf": 22.91, "O": 65.81, "Ti": 6.15}, "method": "The learned potential PET-MAD-S 1.6 cooled 6 melts of about 101 atoms (starting temperature 3900 to 4400 K) at 85 to 98 K/ps, with its pressure corrected to DFT's, to 45% of their starting temperature, and then to 300 K in a few ps. r²SCAN+rVV10 then relaxed each glass's atoms and volume at 0 K. Springs kept the hot anions from pairing. So fast a quench leaves more disorder than a real glass has, and the composition may really crystallise or unmix. VASP then calculated the cells in r²SCAN+rVV10 at one k-point, without spin. A cell counts as relaxed if no force is over 0.15 eV/Å. A learned potential proposes how the ions follow a strain or a field, and directions in which it slides are pinned. That can leave one cell's modulus a fifth too high. The moduli are Voigt's averages, an upper bound. Neighbours are counted within 1.32 times the cation's usual distance to its three nearest anions, and their means are over the cations. The mean bond length averages each kind of bond's median. The formation energy is from the elements' crystals and molecules, whose runs had their own cutoff and k-meshes, with no correction. The electrons' responses are plain r²SCAN's. The spectrum is of independent electrons on a finer mesh, with the empty bands raised by HSE06's shift. Tauc's line is fitted where α is 30,000 to 200,000 per cm, and no gap is given where it ends well below the cells' lowest transitions. The index is at 633 nm, from ε∞ in a finite field, with that spectrum's dispersion.", "check_against_measurements": {"summary": "Against measurements on dense films and bulk glasses of oxides and oxynitrides, this method's mean error, and its root-mean-square error in a change, were: density 1% low and 5% (45 cases); Young's modulus 18% low and 21% (29 cases); index 1% high and 3% (34 cases); dielectric constant κ 3% low and 37% (76 cases); Tauc gap 13% low and 23% (31 cases, and 1 with no value). Over amorphous materials of all sorts, they were 1% high and 2% for 50 bond lengths, and 1% high and 13% for 53 coordination numbers. No formation energy or thermal conductivity was compared.", "properties": {"density": {"bar": "met", "least_change_taken_as_resolved": "12%"}, "Young's modulus": {"bar": "missed, with an error in a change of 21% (23% among films), against a bar of 11% and 64% for predicting no change", "least_change_taken_as_resolved": "26%"}, "refractive index": {"bar": "missed, with an error in a change of 4.1% among films, against a bar of 3.5% and 19% for predicting no change", "least_change_taken_as_resolved": "7%"}, "dielectric constant κ": {"bar": "missed, with an error in a change of 37% (45% among films), against a bar of 15% and 90% for predicting no change", "least_change_taken_as_resolved": "57%"}, "Tauc gap": {"bar": "missed, with an error in a change of 23%, against a bar of 9% and 39% for predicting no change", "least_change_taken_as_resolved": "26%"}, "mean bond length": {"bar": "missed, with an error in a change of 2.7% among films, against a bar of 2% and 22% for predicting no change", "least_change_taken_as_resolved": "4%"}, "mean coordination number": {"bar": "missed, with an error in a change of 13% (15% among films), against a bar of 10% and 69% for predicting no change", "least_change_taken_as_resolved": "17%"}}}, "density_g_per_cm3": {"mean": 7.895, "standard_error": 0.123, "cells": 6}, "youngs_modulus_gpa": {"mean": 152.989, "standard_error": 9.359, "cells": 6}, "refractive_index": {"mean": 2.117, "standard_error": 0.024, "cells": 4}, "static_dielectric_constant": {"mean": 19.189, "standard_error": 0.96, "cells": 4}, "tauc_gap_ev": {"mean": 4.328, "standard_error": 0.093, "cells": 4}, "mean_coordination": {"mean": 6.145, "standard_error": 0.061, "cells": 6}, "mean_bond_length_angstrom": {"mean": 2.052, "standard_error": 0.006, "cells": 6}, "formation_energy_ev_per_atom": {"mean": -3.587, "standard_error": 0.006, "cells": 6}, "reuss_lower_bound_on_youngs_modulus_gpa": 130.854, "neighbours": {"Al": {"O": {"number": 4.781, "median_distance_angstrom": 1.824}}, "Hf": {"O": {"number": 6.674, "median_distance_angstrom": 2.119}}, "O": {"Al": {"number": 0.384, "median_distance_angstrom": 1.824}, "Hf": {"number": 2.314, "median_distance_angstrom": 2.119}, "Ti": {"number": 0.497, "median_distance_angstrom": 1.917}}, "Ti": {"O": {"number": 5.351, "median_distance_angstrom": 1.917}}}, "spectrum": {"note": "Near and below the gap it includes the defect states that so fast a quench leaves.", "photon_energy_ev": [3.3, 3.8, 4.3, 4.8, 5.3, 5.8, 6.3, 6.8, 7.3], "epsilon_2": [0.0, 0.0, 0.009, 0.213, 0.933, 1.608, 2.107, 2.698, 3.648]}, "notes_on_the_results": {"remarks": ["HSE06's highest filled and lowest empty levels at Γ, which may be a defect's, lie 4.36, 4.12, 4.40, 4.45 eV apart in the cells. It puts the six levels on each side of the gap 1.25 eV further apart, on average, than r²SCAN does.", "Tauc's line is fitted to the cells' mean r²SCAN spectrum of independent electrons, raised by that much, where α is 30,000 to 200,000 cm⁻¹. α first reaches 10,000 cm⁻¹ at 4.65 eV and 100,000 cm⁻¹ at 5.35 eV.", "The cells' own indices are 2.092, 2.162, 2.061, 2.150, and those cells' mean density is 7.973 g/cm³."]}, "run_times": ["melt and quench on the learned potential PET-MAD-S 1.6 (with VASP's single points, to correct its pressure), 6 runs (97 to 102 atoms): 6,847 to 7,904 s each on 4 vCPUs (AMD EPYC, Intel Xeon).", "r²SCAN+rVV10 relaxation in VASP, 6 runs (97 to 102 atoms): 533 to 1,777 s each on 16 vCPUs (AMD EPYC).", "r²SCAN response to a field in VASP, 4 runs (97 to 102 atoms): 1,658 to 2,327 s each on 16 vCPUs (AMD EPYC).", "r²SCAN+rVV10 force constants in VASP, 4 runs (97 to 102 atoms): 585 to 1,063 s each on 16 vCPUs (AMD EPYC, Intel Xeon).", "r²SCAN+rVV10 elastic constants in VASP, 6 runs (97 to 102 atoms): 1,290 to 3,760 s each on 16 vCPUs (AMD EPYC).", "HSE06 levels in VASP, 4 runs (97 to 102 atoms): 203 to 595 s each on 16 vCPUs (AMD EPYC).", "r²SCAN optical spectrum in VASP, 4 runs (97 to 102 atoms): 652 to 1,303 s each on 16 vCPUs (AMD EPYC)."]}